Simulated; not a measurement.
{"formula": "Tm(OH)2Cl", "space_group": "Pnma", "property": "band gap under pressure", "method": {"name": "r²SCAN+rVV10, from cells of slightly less and more volume with the shape and atoms relaxed, at 0 K", "program": "our DFT code", "known_error": "In our tests of r²SCAN on nine mostly stiff crystals without moments, the gap's dE/d ln V was on average 1.0 eV from the measured one and its dE/dP 7 meV per GPa, though a soft crystal's error per GPa can be many times that; none of those tests used our PAW files with 4f in the core."}, "notes": ["Its molecules, chains or layers are only weakly bound to one another, so the modulus, and any slope per GPa, is rough.", "With 4f held in the core, the band edges are those of the other electrons, and the real crystal may have a 4f level between them.", "The remaining notes are on the crystal's structure and ground state.", "Tm is calculated as trivalent, with its 4f electrons held in the core, so their moment and levels are left out. Its PAW file is pslibrary's, regenerated with an added f projector that was set by agreement with VASP.", "Tm's empty 4f level may really lie below the conduction band, and narrow the gap.", "The gap in r²SCAN+rVV10 is usually too narrow, unless a real 4f level lies inside it."], "caution": "Some of these results are doubtful; see the notes after them.", "values": {"gap_slope_with_pressure_meV_per_GPa": -1.5, "gap_slope_with_log_volume_eV": 0.09, "least_direct_gap_slope_with_log_volume_eV": 0.09, "hydrostatic_bulk_modulus_GPa": 62.2}, "structure": {"cell": {"a": 12.533, "b": 3.511, "c": 6.114}, "sites": [["Tm", "4c", 0.054, 0.25, 0.2495], ["O", "4c", 0.0464, 0.25, 0.6309], ["O", "4c", 0.4197, 0.25, 0.5006], ["H", "4c", 0.1176, 0.25, 0.6928], ["H", "4c", 0.3463, 0.25, 0.4506], ["Cl", "4c", 0.2866, 0.25, 0.8913]], "relaxed_in": "r²SCAN+rVV10", "starting_structure": "a measured one from the Crystallography Open Database"}, "ground_state": {"method": "r²SCAN+rVV10", "program": "our DFT code", "energy_above_hull_meV_per_atom": 0, "band_gap_eV": 5.31, "magnetic_order_without_4f_moments": "none"}, "notes_on_the_results": {"notes": ["With 2% less and more volume (steps of 0.02 in ln V), and the shape and atoms relaxed, the pressure changes by +1.32 and −1.17 GPa, which is a bulk modulus of 62.2 GPa. Each 1% of volume changes a by 0.50%, b by 0.10% and c by 0.39%.", "The r²SCAN+rVV10 gap changes by 0 meV when squeezed and by +3 meV when stretched, so dE/d ln V is 0.09 eV and dE/dP is −1.5 meV per GPa. The two sides differ, so that slope is rough.", "The gap stays direct, so the least direct gap has nearly the same slope.", "A slope of under 1 eV in the volume is within the method's error, so even its sign is unsure."]}, "run_times": {"this_property": ["Our DFT code, r²SCAN+rVV10 relaxation in a fixed cell, 6 runs (24 atoms, 162 k-points): from 10 s (1 step) to 23 s (6 steps) on 16 vCPUs (AMD EPYC), summing to 92 s.", "Our DFT code, r²SCAN+rVV10 single point with band energies, 3 runs (24 atoms, 36 k-points, bands at 22 k-points): 6 to 7 s each on 16 vCPUs (AMD EPYC), summing to 20 s.", "Together these used 30 vCPU-minutes."]}}